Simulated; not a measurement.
{"material": "ZnO with Mg on 25% of the cation sites, with the dopants filling adjacent basal planes in turn, stress-free", "series": ["ZnO with 12 Mg on cation sites, in a cell of 48 formula units, stress-free: the dopants' arrangement changes", "ZnO with n Mg on cation sites, in a cell of 48 formula units, with the dopants filling adjacent basal planes in turn, stress-free: the number n changes"], "method": "Plane-wave PAW DFT in our DFT code, with static nuclei, in a neutral periodic cell of 48 formula units, Zn36Mg12O48. Structures were searched with the learned potential PET-MAD, which also proposed the steps, and relaxed on r²SCAN+rVV10's forces at the k-point (¼, ¼, ¼). Values in r²SCAN, PBEsol and LDA are each relaxed again in that functional, on its own lattice, and HSE06's are single points on the r²SCAN+rVV10 structures. Energies, gaps and charges are taken on four k-points that include Γ, after a search for lower electronic states, which also tries spin in the main method, and in the others if the gap is narrow. A gap is between the last filled and the first empty level there, a defect's included. The smooth cutoff is centred at 570 eV, or 510 eV in HSE06. The cell's size and c/a are free, and it keeps its hexagonal shape. Coordinations are Hoppe's effective ones, with their weighted bond lengths. The dopants' and vacancies' sites aren't searched again in the reversed state, so it can differ in energy. Uniform reversal is a climbing elastic band on which the columns of atoms along c are held in step. The atoms are otherwise free. A barrier is its top over the starting state. That top wasn't tested for a second unstable direction, so a lower way may lie beside it. The polarisation is half the charge that a reversal moves along c, by Berry phases. Those phases, and the images' and the reversed state's energies, are at (¼, ¼, ¼). The steepest slope is the field along c at which the band's own path would run downhill throughout. Nothing is relaxed in a field, so it only estimates the intrinsic coercive field. Real films switch by nuclei and moving walls, at lower fields. The free path holds no atoms, and its barrier depends on the cell's size. It was searched with PET-MAD, on which its way between the saddles rests. The other methods have only the saddle that is highest in the main one.", "known_errors": ["The checks against measurements give mean differences, for r²SCAN+rVV10 unless another method is named. Our marks were set beforehand. A value's is in brackets, and changes between compositions or stresses have to be within 50% of their size, with 80% going the right way.", "The polarisation, against the remanent one of AlScN, AlBN, AlYN, AlGdN, GaScN and ZnMgO films: 7% off on 15 values (mark 10%); the changes are 37% off; 6 of 6 go the right way. This met our marks.", "The steepest slope of a uniform reversal's energy against its polarisation, in stress-free cells, against alloy films' coercive fields: 4.0 times as large on 9 values (mark 50%). This missed our marks. In clamped AlScN it's 6 times. Films switch by nuclei and moving walls.", "That slope's relative changes, against those of coercive fields: the changes are 39% off; 12 of 14 go the right way. This met our marks.", "Barriers have no measured values. Other dopants weren't checked, nor the effects of vacancies.", "VASP's r²SCAN+rVV10 differs by 1% on 6 barriers (of 228 meV per formula unit on average).", "In undoped crystals, on 24 barriers (of 409 meV per formula unit on average), the differences from the RPA are 3% for r²SCAN+rVV10, 4% for r²SCAN, 8% for PBEsol, 4% for LDA and 2% for HSE06.", "The free path is searched twice, the second time harder, and the lower sound one is kept. ", "Our DFT code warns that the Berry phases' mesh is coarse, but 2×2×4 k-points changed 7 polarisations by 0.2% at most.", "Another quasi-random arrangement of the dopants changed 12 uniform barriers by 4% on average, and 19 meV per formula unit at most."], "starting_state": {"r²SCAN+rVV10": {"a_A": 3.239, "c_A": 5.158, "c_over_a": 1.592, "mean_u": 0.3831, "least_and_most_buckling_of_a_column_A": [0.6, 0.6], "volume_per_cation_site_A3": 23.43, "by_element": {"Mg": {"coordination": 4.0, "bond_A": 1.959, "bader_charge_e": 1.73}, "Zn": {"coordination": 4.0, "bond_A": 1.97, "bader_charge_e": 1.28}, "O": {"coordination": 4.0, "bond_A": 1.968, "bader_charge_e": -1.4}}}, "gap_eV": {"r²SCAN+rVV10": 1.66, "HSE06": 2.98}}, "uniform_reversal": {"by the layered hexagonal structure": {"motion": "Each buckled layer flattens, and buckles the other way.", "barrier_meV_per_formula_unit": {"r²SCAN+rVV10": 64.3, "r²SCAN": 73.3, "PBEsol": 73.0, "LDA": 71.1, "HSE06": 83.9}, "polarisation_uC_per_cm2": {"r²SCAN+rVV10": 82.7, "r²SCAN": 82.3, "PBEsol": 82.7, "LDA": 84.9}, "steepest_slope_as_a_field_there_and_back_MV_per_cm": {"r²SCAN+rVV10": [14.0, 14.0], "r²SCAN": [15.2, 15.2], "PBEsol": [14.8, 14.8], "LDA": [15.0, 15.0]}, "reversed_state's_energy_meV_per_formula_unit": {"r²SCAN+rVV10": 0.0, "r²SCAN": 0.0, "PBEsol": 0.0, "LDA": 0.0}, "r²SCAN+rVV10": {"anions'_mean_travel_against_the_cations_A": 1.206, "effective_charge_of_an_anion_over_that_travel_e": -2.01, "images": {"charge_switched_uC_per_cm2": [0.0, 6.6, 14.4, 24.0, 36.7, 53.4, 82.0, 112.1, 128.6, 141.5, 151.1, 158.9, 165.5], "energy_meV_per_formula_unit": [0.0, 6.3, 21.5, 40.3, 57.5, 64.4, 57.1, 64.4, 57.6, 40.3, 21.5, 6.3, 0.0], "largest_force_left_eV_per_A": 0.03}}, "top": {"r²SCAN+rVV10": {"a_A": 3.396, "c_A": 4.508, "c_over_a": 1.327, "mean_u": 0.5369, "least_and_most_buckling_of_a_column_A": [-0.17, -0.17], "volume_per_cation_site_A3": 22.52, "by_element": {"Mg": {"coordination": 4.3, "bond_A": 2.001, "bader_charge_e": 1.74}, "Zn": {"coordination": 4.1, "bond_A": 2.003, "bader_charge_e": 1.3}, "O": {"coordination": 4.2, "bond_A": 2.002, "bader_charge_e": -1.41}}}, "gap_eV": {"r²SCAN+rVV10": 1.8, "HSE06": 3.06}}}}, "lowest_free_path_found": {"search": "PET-MAD relaxed 10 paths, towards 1 reversed state. The one that was kept, by its r²SCAN+rVV10 top, began as the route by the layered hexagonal structure, taken by single columns. It has 21 high summits in PET-MAD, of which r²SCAN+rVV10 refined 2.", "barrier_meV_per_formula_unit": {"r²SCAN+rVV10": 61.5, "r²SCAN": 57.6, "PBEsol": 55.4, "LDA": 61.4, "HSE06": 53.3}, "r²SCAN+rVV10": {"barrier_eV_per_cell": 2.95, "barrier_over_the_lowest_uniform_one": 0.96, "columns_at_the_top": {"under a fifth of the way": 18, "on their way": 1, "over four fifths of the way": 5}}, "top": {"r²SCAN+rVV10": {"a_A": 3.268, "c_A": 5.153, "c_over_a": 1.577, "mean_u": 0.4386, "least_and_most_buckling_of_a_column_A": [-0.55, 0.61], "volume_per_cation_site_A3": 23.83, "by_element": {"Mg": {"coordination": 4.0, "bond_A": 1.959, "bader_charge_e": 1.74}, "Zn": {"coordination": 3.9, "bond_A": 1.967, "bader_charge_e": 1.28}, "O": {"coordination": 3.9, "bond_A": 1.965, "bader_charge_e": -1.4}}}, "gap_eV": {"r²SCAN+rVV10": 1.65, "HSE06": 2.98}}}, "changes": {"from": "ZnO with Mg on 25% of the cation sites, stress-free", "the barrier to uniform reversal by the layered hexagonal structure, in meV per formula unit": {"r²SCAN+rVV10": 0.4, "r²SCAN": -0.2, "PBEsol": -1.2, "LDA": -1.0, "HSE06": -0.5, "methods_agree_on_the_sign": "too close to tell"}, "the barrier on the lowest free path found, in meV per formula unit": {"r²SCAN+rVV10": -0.3, "r²SCAN": -0.1, "PBEsol": -0.6, "LDA": -1.1, "HSE06": 0.3, "methods_agree_on_the_sign": "too close to tell"}, "the polarisation that reverses by the layered hexagonal structure, in μC/cm²": {"r²SCAN+rVV10": -0.6, "r²SCAN": -0.6, "PBEsol": -0.7, "LDA": -1.0, "methods_agree_on_the_sign": "yes"}}, "r²SCAN+rVV10_structure_at_the_top_by_the_layered_hexagonal_structure": {"cell_A": [[10.189, 0.0, 0.0], [0.0, 11.765, 0.0], [0.0, 0.0, 9.017]], "fractional_positions": {"Mg": "0.0000 0.0000 0.9636; 0.1667 0.2500 0.9636; 0.0000 0.5000 0.9636; 0.1667 0.7500 0.9636; 0.3333 0.0000 0.9636; 0.5000 0.2500 0.9636; 0.3333 0.5000 0.9636; 0.5000 0.7500 0.9636; 0.6667 0.0000 0.9636; 0.8333 0.2500 0.9636; 0.6667 0.5000 0.9636; 0.8333 0.7500 0.9636", "Zn": "0.0000 0.1667 0.2092; 0.1667 0.4167 0.2092; 0.0000 0.0000 0.4601; 0.1667 0.2500 0.4601; 0.0000 0.1667 0.7133; 0.1667 0.4167 0.7133; 0.0000 0.6667 0.2092; 0.1667 0.9167 0.2092; 0.0000 0.5000 0.4601; 0.1667 0.7500 0.4601; 0.0000 0.6667 0.7133; 0.1667 0.9167 0.7133; 0.3333 0.1667 0.2092; 0.5000 0.4167 0.2092; 0.3333 0.0000 0.4601; 0.5000 0.2500 0.4601; 0.3333 0.1667 0.7133; 0.5000 0.4167 0.7133; 0.3333 0.6667 0.2092; 0.5000 0.9167 0.2092; 0.3333 0.5000 0.4601; 0.5000 0.7500 0.4601; 0.3333 0.6667 0.7133; 0.5000 0.9167 0.7133; 0.6667 0.1667 0.2092; 0.8333 0.4167 0.2092; 0.6667 0.0000 0.4601; 0.8333 0.2500 0.4601; 0.6667 0.1667 0.7133; 0.8333 0.4167 0.7133; 0.6667 0.6667 0.2092; 0.8333 0.9167 0.2092; 0.6667 0.5000 0.4601; 0.8333 0.7500 0.4601; 0.6667 0.6667 0.7133; 0.8333 0.9167 0.7133", "O": "0.0000 0.0000 0.2260; 0.1667 0.2500 0.2260; 0.0000 0.1667 0.4796; 0.1666 0.4167 0.4796; 0.0000 0.0000 0.7345; 0.1667 0.2500 0.7345; 0.0000 0.1667 0.9798; 0.1667 0.4167 0.9798; 0.0000 0.5000 0.2260; 0.1667 0.7500 0.2260; 0.0000 0.6667 0.4796; 0.1666 0.9167 0.4796; 0.0000 0.5000 0.7345; 0.1667 0.7500 0.7345; 0.0000 0.6667 0.9798; 0.1667 0.9167 0.9798; 0.3333 0.0000 0.2260; 0.5000 0.2500 0.2260; 0.3333 0.1667 0.4796; 0.5000 0.4167 0.4796; 0.3334 0.0000 0.7345; 0.5000 0.2500 0.7345; 0.3333 0.1667 0.9798; 0.5000 0.4167 0.9798; 0.3333 0.5000 0.2260; 0.5000 0.7500 0.2260; 0.3333 0.6667 0.4796; 0.5000 0.9167 0.4796; 0.3334 0.5000 0.7345; 0.5000 0.7500 0.7345; 0.3333 0.6667 0.9798; 0.5000 0.9167 0.9798; 0.6667 0.0000 0.2260; 0.8333 0.2500 0.2260; 0.6666 0.1667 0.4796; 0.8333 0.4167 0.4796; 0.6667 0.0000 0.7345; 0.8334 0.2500 0.7345; 0.6667 0.1667 0.9798; 0.8333 0.4167 0.9798; 0.6667 0.5000 0.2260; 0.8333 0.7500 0.2260; 0.6666 0.6667 0.4796; 0.8333 0.9167 0.4796; 0.6667 0.5000 0.7345; 0.8334 0.7500 0.7345; 0.6667 0.6667 0.9798; 0.8333 0.9167 0.9798"}}, "run_times": ["one route's r²SCAN+rVV10 relaxations and elastic bands in our DFT code, with starts and steps from PET-MAD (96 atoms): 675 s on 8 vCPUs (Intel Xeon).", "a search for paths with PET-MAD, and its r²SCAN+rVV10 saddles in our DFT code, 2 runs (96 atoms): 1,465 to 3,722 s each on 16 vCPUs (AMD EPYC).", "r²SCAN+rVV10 single points in our DFT code, with a search for lower electronic states and Bader charges (96 atoms): 585 s on 8 vCPUs (AMD EPYC 9755).", "the phases, bands and saddle relaxed again in r²SCAN, in our DFT code, with steps from PET-MAD (96 atoms): 536 s on 8 vCPUs (Intel Xeon).", "r²SCAN single points in our DFT code, with a search for lower electronic states (96 atoms): 255 s on 8 vCPUs (AMD EPYC).", "the phases, bands and saddle relaxed again in PBEsol, in our DFT code, with steps from PET-MAD (96 atoms): 526 s on 8 vCPUs (Intel Xeon).", "PBEsol single points in our DFT code, with a search for lower electronic states (96 atoms): 146 s on 8 vCPUs (Intel Xeon).", "the phases, bands and saddle relaxed again in LDA, in our DFT code, with steps from PET-MAD (96 atoms): 315 s on 8 vCPUs (AMD EPYC).", "LDA single points in our DFT code, with a search for lower electronic states (96 atoms): 194 s on 8 vCPUs (AMD EPYC).", "HSE06 single points in our DFT code, with a search for lower electronic states (96 atoms): 44 s on one H100.", "r²SCAN+rVV10 single points in our DFT code, with a search for lower electronic states and Berry phases (96 atoms): 623 s on 8 vCPUs (Intel Xeon).", "r²SCAN single points in our DFT code, with a search for lower electronic states and Berry phases (96 atoms): 294 s on 8 vCPUs (Intel Xeon).", "PBEsol single points in our DFT code, with a search for lower electronic states and Berry phases (96 atoms): 747 s on 8 vCPUs (Intel Xeon).", "LDA single points in our DFT code, with a search for lower electronic states and Berry phases (96 atoms): 106 s on 8 vCPUs (AMD EPYC)."]}